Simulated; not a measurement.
{"step": "TiI4* + SiCl3* → TiI3* + SiCl3I*", "face": "C54-TiSi₂(111)", "about": "Part of a network of reactions for the thermal atomic layer deposition of TiSi2 on itself. The slab was cut from the crystal at rev-vdW-DF2's lattice (a = 4.805, b = 8.267, c = 8.541 Å), and is 6.9 Å thick, with its lowest 42% of atoms held and Si outermost. In rev-vdW-DF2 it had the lowest surface energy of 26 endings of 9 low-index faces that aren't polar, each in its smallest cell, at chemical potentials midway between those of the film's equilibria with its two neighbouring solids. In rev-vdW-DF2's tests of this slab with Cl, CO and an adatom, a finer k-mesh than the energies' moved an energy of adsorption by up to 0.01 eV (1.1%), a wider cell (where the site was the same) by 0.006 eV (0.5%), and more held layers by 0.04 eV (3.5%), where the percentages are of those energies' mean size. The film is taken to be this form of the crystal, though it may grow in another, or be amorphous.", "method": "Plane-wave PAW DFT in our DFT code. rev-vdW-DF2 made the structures and vibrations, from starts that learned potentials proposed, and r²SCAN+rVV10, optB88-vdW and RPBE are single points on those structures. optB88-vdW is close kin to rev-vdW-DF2, so their agreement shows little, and RPBE has no dispersion, so it binds large fragments too weakly. A star marks what is adsorbed. Each fragment is alone in its cell on a clean face, where a film that grows is crowded and rough. Energies are electronic, with no zero-point energy unless they say so. The slab is Ti24Si48, with its lowest 30 atoms held, in a cell of 1.36 nm² by 22.5 Å, with a dipole correction. Its k-mesh is 2×2 shifted for structures and 3×3 for energies, which are extrapolated from a Gaussian smearing of 0.2 eV. Each energy had a search for lower electronic states. rev-vdW-DF2's also tested for a magnet, and the other methods have spin only where it found one. Wavenumbers are with the slab held still, so by the reduced mass the stretch of a bond to one of its atoms is too low, by up to about half where that atom is much the lighter. Reactants and products are each at their lowest found, and apart, from runs that aren't among those timed here. For a metal complex that any cycle doses, a whole silane, H2, O2, O3 and N2O, that is only among the forms in which it lands from the gas. Atoms count as bonded within 1.22 times the sum of their covalent radii plus 0.1 Å, and hollows of different stacking aren't told apart.", "search": "The learned potential PET-MAD began 36 scans and 80 guesses with the bonds half made, and refined the lowest, which it also tried at 24 other places. Another learned potential climbed from 32 copies of the lowest tops. DFT tried 1 of the lowest paths, and a lower one may exist. Moves between sites and conformers are taken to be faster than the step. One calculator jumped between all these structures, which is the likely cause of any warning on its trajectory's energy.", "known_errors": ["Against 15 barriers of small molecules on Ru, Rh, Ir and NiAl, derived from measurements (three are those of functionals that match molecular beams, one of them RPBE), the mean absolute error was 0.41 eV (46% of the mean size) in rev-vdW-DF2, 0.50 (55%) in r²SCAN+rVV10, 0.35 (39%) in optB88-vdW and 0.16 (18%) in RPBE. On average rev-vdW-DF2 put the 7 from the gas 0.56 eV (77%) too low, the 5 splittings on the surface 0.29 eV (31%) too low and the 3 recombinations 0.28 eV (22%) too high. In rev-vdW-DF2, 29 differences between them of over 0.2 eV (0.87 on average) were 58% off, and 86% had the right sign. So rev-vdW-DF2 missed our pass mark (0.2 eV and 25%, with differences under 50% off and 85% right in sign). RPBE met it. Trends between faces are barely tested. No measured case had a halogen, a precursor or a large ligand, or was on Mo or a silicide.", "In all 26 whole reactions that were checked against tabulated enthalpies (of metal halides, carbonyls and RuO₄), all four methods put the way from the gaseous precursor to the film too far uphill, by a mean 1.6 to 1.9 eV a molecule (47% to 57% of the mean size). Their spread doesn't show this error, and how it's shared among the steps is unknown.", "A random 162 steps were searched again on PET-MAD alone, about three times as hard and from another seed. In rev-vdW-DF2 its top was over 0.1 eV lower (about 14% of a typical barrier) in 24, and that much higher in 11. Only 10 of the lower ones were converged saddles that lead to the products, and those were at most 0.5 eV lower.", "As a test of the program alone, VASP made r²SCAN+rVV10 single points on the same structures for 1099 steps of smaller fragments without spin. Its barriers differed from our DFT code's by a mean 0.004 eV (0.6% of their mean size), and by at most 0.03."], "outcome": "On the lowest proposed path DFT couldn't converge this step's saddle, so the barrier is only an estimate, which may be too high or too low. The top is no stationary point: DFT relaxed it with its reacting coordinates held where PET-MAD's path was highest, and with springs on any other bond within the adsorbate that was about to part. ", "reaction_energy_eV": {"rev-vdW-DF2": 0.46, "r²SCAN+rVV10": 0.25, "optB88-vdW": 0.46, "RPBE": 0.07, "range": "0.39 eV, 126% of their mean size (0.21 eV without RPBE)", "signs": "agree"}, "in_rev-vdW-DF2": {"apart": {"TiI4*": "Ti to 2 Si; I to 1 Si and 1 Ti (×2); I to 1 Si", "SiCl3*": "Si to 1 Si and 1 Ti", "TiI3*": "Ti to 4 Si and 2 Ti; I to 1 Ti (×2); I to 1 Si and 1 Ti", "SiCl3I*": "no bond to the slab"}, "at_the_top": {"bonds_to_the_slab_Å": {"Ti1–Ti(s)": [2.65, 3.37], "Ti1–Si(s)": [2.67, 2.8, 2.91, 2.93], "I2–Si(s)": [2.94], "I2–Ti(s)": [3.24], "I3–Si(s)": [2.75, 2.87], "I4–Ti(s)": [3.07], "I5–Si(s)": [2.83], "I5–Ti(s)": [3.09], "Si7–Ti(s)": [2.66], "Si7–Si(s)": [2.87]}, "own_bonds_Å": {"Ti1–I2": 2.76, "Ti1–I4": 2.77, "Ti1–I5": 2.92, "Cl6–Si7": 2.13, "Si7–Cl8": 2.14, "Si7–Cl9": 2.17}, "bader_charge_e": -0.94, "bader_charges_e": {"Ti1": 1.18, "I2": -0.41, "I3": -0.33, "I4": -0.41, "I5": -0.41, "Cl6": -0.74, "Si7": 1.59, "Cl8": -0.72, "Cl9": -0.7}, "work_function_eV": {"clean": 4.68, "with_it": 5.11}, "d_band_centre_of_the_bonded_atoms_when_clean_eV": 1.11, "moment_of_the_cell_μB": 0.45, "largest_move_of_a_slab_atom_Å": 0.45, "wavenumbers_cm-1": "17 35 38 42 45 55 57 62 67 74 77 81 87 90 98 104 108 121 164 167 189 205 219 237 396 416 434"}}, "notes": ["SiCl3I* is taken as it lands from the gas, with no full bond from its Si to the slab. A form with one may be much lower, and may be the one in which it lands on another face.", "Past the top further bonds part, to give TiI3* + SiCl2I* + Cl*, so the path doesn't end at the equation's products, and any backward rate follows only from detailed balance."], "run_times": ["a search for a fragment's poses with the learned potential PET-MAD (77 atoms): 637 s on 16 vCPUs (AMD EPYC).", "a search for a step's saddles with the learned potential PET-MAD (81 atoms): 4,125 s on 16 vCPUs (AMD EPYC).", "rev-vdW-DF2 search for a saddle and its ends in our DFT code, with the learned potential PET-MAD choosing the steps (81 atoms): 7,395 s on 16 vCPUs (AMD EPYC).", "rev-vdW-DF2 relaxation of a slab in our DFT code (72 atoms): 25 s on 16 vCPUs (AMD EPYC).", "rev-vdW-DF2 single point on a slab in our DFT code, with a search for lower electronic states, 3 runs (72 to 81 atoms): 15 to 314 s each on 16 vCPUs (AMD EPYC).", "r²SCAN+rVV10 single point on a slab in our DFT code, with a search for lower electronic states, 2 runs (72 to 81 atoms): 68 to 340 s each on 16 vCPUs (AMD EPYC).", "optB88-vdW single point on a slab in our DFT code, with a search for lower electronic states, 2 runs (72 to 81 atoms): 23 to 299 s each on 16 vCPUs (AMD EPYC).", "RPBE single point on a slab in our DFT code, with a search for lower electronic states, 2 runs (72 to 81 atoms): 31 to 236 s each on 16 vCPUs (AMD EPYC).", "searches for saddles and their ends with a learned potential, and not DFT (81 atoms): 35 s on one shared H100.", "rev-vdW-DF2 force constants of an adsorbate by finite differences in our DFT code, 2 runs (81 atoms): 581 to 762 s each on 16 vCPUs (AMD EPYC)."]}